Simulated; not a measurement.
{"formula": "Y4Mg3", "space_group": "P6/mmm", "property": "electric field gradients and quadrupole couplings", "method": {"name": "r²SCAN", "program": "dft", "known_error": "In our tests on 74 crystals, 83 quadrupole couplings of various elements lay typically 10% from the measured ones, and within 25% four times in five, though small ones can be far off."}, "notes": ["The gradients are for atoms at rest. Vzz is the tensor's principal value of largest size. A coupling is the size of eQVzz/h, for the isotope's tabulated quadrupole moment Q (Stone, IAEA, INDC(NDS)-0833, 2021). A site's number counts its element's sites in the structure's order."], "caution": "Some of these results are doubtful; see the notes after them.", "structure": {"cell": {"a": 6.068, "c": 6.358}, "sites": [["Y", "2c", "1/3", "2/3", 0], ["Y", "2e", 0, 0, 0.2469], ["Mg", "3g", 0.5, 0, 0.5]], "relaxed_in": "r²SCAN", "starting_structure": "a calculated one from the Alexandria database"}, "values": {"sites": {"Y1": {"Vzz_1e21_V_per_m2": -1.56, "asymmetry": 0.0}, "Y2": {"Vzz_1e21_V_per_m2": 13.0, "asymmetry": 0.0}, "Mg": {"Vzz_1e21_V_per_m2": 0.91, "asymmetry": 0.51, "Vzz_axis": "at right angles to c", "isotope": "25Mg", "quadrupole_coupling_size_MHz": 4.38, "highest_NQR_line_MHz": 1.26}}}, "ground_state": {"method": "r²SCAN", "program": "dft", "energy_above_hull_meV_per_atom": 100, "magnetic_order": "none"}, "notes_on_the_results": {"notes": ["At Y1 and Y2, a coarser mesh of k-points may change the gradient by up to a quarter, or by 0.04 × 10²¹ V/m² where it is small.", "The remaining notes are on the crystal's structure and ground state.", "Another structure of this formula, one from Alexandria in space group I4/mmm, lies 52 meV per atom below the crystal."]}, "run_times": {"this_property": ["r²SCAN single point with electric field gradients (7 atoms, 2,548 k-points): 6 s on 16 vCPUs (Intel Xeon).", "r²SCAN single point with electric field gradients (7 atoms, 1,210 k-points): 7 s on 4 vCPUs (AMD EPYC).", "Together these used 2.1 vCPU-minutes."]}}